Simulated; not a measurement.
{"material": "amorphous SiO₂/largely crystalline HfO₂ with an oxide layer of 75% Y and 25% Ti", "family": "dipole layers between amorphous silica and largely crystalline hafnia", "design": {"dopant": "Ti", "codopant": "Y", "share": 75}, "added_cations_1e14_per_cm2": {"Ti": 1.81, "Y": 5.44}, "method": "Learned potentials made this structure. NEP89 quenched the two films, and PET-MAD relaxed them, and then, with every mass set to 25 u, melted the middle of the stack at 5000 K, held it at 3200 K for 4.5 ps, cooled it to 1400 K in 9 ps and then to 100 K, and relaxed it. r²SCAN at 500 eV (PAW, Γ point, dipole correction) then relaxed it for up to 12 steps, towards 0.12 eV/Å. Atoms tagged 0 stayed where the potentials put them, and those tagged 2 moved as one body. The undoped stacks' and crystalline oxides' values were calculated beforehand in the DFT code, with the same PAW files. A threshold shift is the vacuum step of a blank, which is the same stack with a layer of HfO₂, less this stack's.", "check_against_measurements": "This method missed its check: for six elements, differences between mean shifts were 0.32 V off, where 0.25 was allowed and predicting no change gives 0.44. That supports a large change's direction, and not its size. The other quantities are unchecked. Measured with Ti alone, in other stacks: about +0.25 V for 1 nm of its oxide (Maeng et al., Applied Physics Letters 96, 082905, 2010). Measured with Y alone, in other stacks: −0.14 V for 0.1 nm of its oxide, and −0.22 V for 0.7 nm (Zheng et al., IEEE Transactions on Electron Devices, 2022).", "limits": "There is no silicon channel, gate metal or fixed charge, and the layer was put at the interface by hand. The potentials have no explicit long-range electrostatics. PET-MAD's energies favour large dipoles more than r²SCAN's do, so it probably exaggerates differences between layers. The slab's free faces can set its gap. The melt's height is fixed by an assumed volume for each oxide, which the added thickness mostly repeats.", "note": "This is one small glass. Its step scatters from glass to glass by 0.6 to 1.2 V, depending on the layer, so only the mean of many is a prediction. A state's shares are as the DFT code divides it among the atoms, and another division would give other shares.", "zero_of_the_shifts": "The blank only adds HfO₂ to HfO₂, which should shift nothing, yet its vacuum step lies 0.26 ± 0.05 V from that of the stack with no layer, for an unknown cause. So the zero of these shifts is unsure by about that much, and those from the blank were mostly more negative than the measured ones. This layer's mean shift is negative from the blank and positive from the stack with no layer, so the calculation doesn't show which way it moves a threshold.", "threshold_shift_of_all_cells_V": {"mean": -0.217, "standard_error": 0.07, "cells": 128, "mean_from_the_stack_with_no_layer": 0.047}, "r2SCAN": {"vacuum_step_hafnia_less_silica_eV": -1.277, "slab_gap_eV": 3.696, "highest_filled_state_shares": {"O": 0.95, "Si": 0.01, "Hf": 0.03, "Y": 0.01, "Ti": 0.0}, "lowest_empty_state_shares": {"O": 0.22, "Si": 0.0, "Hf": 0.07, "Y": 0.01, "Ti": 0.7}, "threshold_shift_V": 0.047, "largest_force_left_eV_per_angstrom": 0.1, "dopants": {"Ti": {"effective_coordination_number": 4.15, "oxygen_bond_angstrom": 1.86, "share_of_its_oxygens_on_Si": 0.0, "share_of_its_oxygens_on_Hf": 0.89}, "Y": {"effective_coordination_number": 5.34, "oxygen_bond_angstrom": 2.259, "share_of_its_oxygens_on_Si": 0.52, "share_of_its_oxygens_on_Hf": 0.56}}, "Si_O_Si_bridges": 42, "oxygens_on_one_Si": 12, "O_O_bonds": 0}, "structure_from_the_learned_potentials": {"cell_angstrom": [10.5, 10.5, 29.0], "elements": "O Si O O Si Si O O O O O Si O Si O Si O O Si O O O O Si Si O Si O Si O Si O O O Si Si O O Si O O O Si O Si O Si Si Si O O O Si Si O O O Si O O O O O O O Si O O O O O O O O O Hf Hf O O O O O O O O Hf O O O O O O O Hf O O O O O O Hf Hf O O O O Hf O Hf Hf O O O Hf Hf O O O O Hf O O O Hf O Hf O O O Hf Hf Hf O Hf O Hf O Hf Hf Hf Hf O O Hf O Y O O Ti Ti Y O Y O O O O O Y Y O O O O Y", "tags": "100000110010011000101101101111001010101110010001001100001110001000001010212211122222122112221212211112211111122111121221112122222222221111221111111111111111111111111", "positions_angstrom": [[8.566, 9.654, 9.858], [5.124, 1.172, 6.403], [5.323, 3.706, 8.741], [8.865, 1.651, 6.106], [7.66, 2.62, 6.625], [10.136, 1.412, 7.076], [5.552, 6.9, 12.311], [3.793, 0.553, 10.592], [8.237, 4.099, 6.372], [4.528, 6.225, 8.747], [1.432, 7.912, 12.308], [8.641, 9.618, 8.233], [7.549, 8.554, 5.381], [3.163, 3.447, 13.853], [2.451, 3.158, 12.385], [0.167, 6.698, 8.767], [8.772, 8.165, 7.531], [3.753, 8.69, 9.208], [2.995, 10.091, 9.616], [9.89, 0.076, 7.954], [8.769, 3.22, 10.437], [7.403, 3.498, 12.656], [0.75, 8.021, 7.971], [0.571, 6.655, 11.816], [1.272, 9.477, 11.929], [2.434, 0.303, 8.267], [6.235, 8.221, 11.603], [9.974, 6.308, 13.002], [2.096, 4.083, 11.114], [3.328, 4.284, 10.118], [5.025, 7.752, 8.791], [9.002, 6.321, 5.562], [6.329, 2.075, 10.53], [10.246, 2.674, 8.104], [9.323, 0.106, 10.929], [6.013, 2.256, 8.938], [10.134, 9.792, 12.068], [3.163, 4.462, 7.344], [10.139, 2.676, 9.732], [1.652, 5.494, 11.727], [7.764, 8.061, 12.161], [3.552, 1.296, 6.023], [1.809, 5.321, 7.041], [2.138, 10.331, 12.962], [9.44, 5.14, 6.591], [1.423, 5.681, 8.594], [2.34, 0.419, 6.657], [10.02, 6.822, 14.669], [8.935, 7.883, 5.922], [7.305, 10.165, 7.508], [1.625, 9.605, 10.377], [8.239, 0.99, 11.831], [4.047, 4.688, 8.736], [1.264, 8.144, 6.422], [5.156, 1.198, 8.041], [0.493, 4.634, 6.321], [6.127, 8.009, 9.97], [7.651, 2.521, 11.415], [10.309, 1.167, 10.267], [9.471, 5.82, 8.068], [0.996, 1.225, 6.251], [10.416, 8.448, 5.518], [0.247, 8.213, 14.809], [2.024, 6.709, 6.175], [6.22, 2.295, 5.913], [6.49, 9.203, 6.46], [7.465, 2.416, 8.229], [5.609, 8.139, 7.316], [10.353, 6.907, 10.354], [2.268, 9.375, 6.134], [0.857, 3.506, 10.296], [5.518, 10.246, 5.725], [4.317, 4.77, 23.569], [9.329, 4.601, 19.315], [6.801, 10.019, 21.801], [8.276, 3.019, 23.188], [9.337, 6.626, 19.352], [5.71, 8.707, 19.923], [8.295, 8.202, 19.993], [1.551, 3.016, 21.802], [4.319, 8.268, 23.566], [6.798, 3.02, 21.806], [9.524, 3.028, 21.601], [4.319, 1.269, 23.566], [0.482, 8.115, 19.987], [5.686, 4.77, 22.096], [4.277, 10.021, 21.609], [1.523, 4.734, 20.137], [6.862, 3.562, 19.185], [1.552, 6.516, 21.805], [1.877, 1.264, 23.616], [9.571, 1.271, 23.554], [2.572, 0.805, 19.3], [0.438, 4.766, 22.087], [6.204, 5.266, 14.389], [7.131, 8.27, 23.617], [1.876, 4.764, 23.618], [10.088, 10.205, 17.854], [2.4, 2.718, 15.056], [2.972, 8.44, 19.355], [1.066, 9.916, 19.005], [0.441, 8.265, 22.085], [4.273, 6.521, 21.61], [5.337, 7.038, 16.5], [3.582, 3.197, 18.525], [1.977, 9.39, 17.272], [6.421, 3.305, 14.855], [1.008, 3.588, 17.65], [8.553, 0.637, 17.09], [0.442, 1.265, 22.084], [7.132, 1.268, 23.616], [7.525, 9.227, 17.634], [8.153, 3.81, 15.752], [4.209, 10.112, 19.472], [5.504, 2.587, 18.251], [1.877, 8.267, 23.616], [3.087, 6.191, 17.862], [6.8, 6.519, 21.806], [1.554, 10.016, 21.799], [1.767, 2.872, 19.346], [6.401, 9.045, 15.124], [3.931, 0.163, 14.946], [9.57, 4.771, 23.562], [8.629, 2.688, 19.656], [9.572, 8.268, 23.557], [8.277, 6.517, 23.189], [4.272, 3.024, 21.611], [9.524, 6.52, 21.6], [7.13, 4.769, 23.619], [3.022, 3.015, 23.195], [8.278, 10.017, 23.186], [5.689, 1.268, 22.094], [9.527, 10.02, 21.6], [3.024, 10.015, 23.192], [0.431, 6.392, 18.22], [7.206, 7.596, 16.464], [8.004, 0.779, 19.391], [1.959, 6.58, 19.458], [3.023, 6.515, 23.195], [5.69, 8.269, 22.094], [3.613, 8.046, 17.183], [8.997, 0.222, 15.255], [5.406, 1.18, 19.847], [9.553, 4.479, 17.055], [8.368, 7.076, 14.814], [7.819, 9.934, 13.643], [3.103, 8.028, 15.285], [4.717, 9.781, 17.504], [5.501, 0.081, 15.732], [7.323, 9.535, 19.517], [7.585, 5.89, 12.924], [0.261, 1.53, 19.942], [4.302, 0.762, 12.691], [10.454, 5.552, 15.562], [5.741, 9.62, 12.255], [5.133, 3.503, 16.401], [4.66, 2.87, 13.56], [8.323, 6.297, 17.587], [2.899, 4.214, 16.595], [1.708, 9.755, 15.148], [9.137, 2.497, 17.727], [6.384, 1.11, 14.352], [3.242, 5.006, 14.366], [6.459, 1.269, 16.99], [4.534, 6.702, 14.264]]}, "structure_after_r2SCAN": {"cell_angstrom": [10.5, 10.5, 29.0], "elements": "O Si O O Si Si O O O O O Si O Si O Si O O Si O O O O Si Si O Si O Si O Si O O O Si Si O O Si O O O Si O Si O Si Si Si O O O Si Si O O O Si O O O O O O O Si O O O O O O O O O Hf Hf O O O O O O O O Hf O O O O O O O Hf O O O O O O Hf Hf O O O O Hf O Hf Hf O O O Hf Hf O O O O Hf O O O Hf O Hf O O O Hf Hf Hf O Hf O Hf O Hf Hf Hf Hf O O Hf O Y O O Ti Ti Y O Y O O O O O Y Y O O O O Y", "tags": "100000110010011000101101101111001010101110010001001100001110001000001010212211122222122112221212211112211111122111121221112122222222221111221111111111111111111111111", "positions_angstrom": [[8.584, 9.639, 9.85], [5.124, 1.172, 6.403], [5.323, 3.706, 8.741], [8.865, 1.651, 6.106], [7.66, 2.62, 6.625], [10.136, 1.412, 7.076], [5.558, 6.611, 12.172], [3.752, 0.483, 10.628], [8.237, 4.099, 6.372], [4.528, 6.225, 8.747], [1.282, 7.861, 12.375], [8.641, 9.618, 8.233], [7.549, 8.554, 5.381], [3.073, 3.121, 13.683], [2.308, 3.04, 12.241], [0.167, 6.698, 8.767], [8.772, 8.165, 7.531], [3.753, 8.69, 9.208], [2.966, 10.063, 9.615], [9.89, 0.076, 7.954], [8.689, 3.16, 10.434], [7.344, 3.283, 12.666], [0.75, 8.021, 7.971], [0.558, 6.546, 11.808], [1.221, 9.402, 11.889], [2.434, 0.303, 8.267], [6.25, 7.969, 11.553], [9.984, 5.972, 12.915], [2.047, 4.079, 11.054], [3.288, 4.204, 10.062], [5.025, 7.752, 8.791], [9.002, 6.321, 5.562], [6.295, 1.985, 10.504], [10.246, 2.674, 8.104], [9.343, 0.1, 10.906], [6.013, 2.256, 8.938], [10.104, 9.754, 12.043], [3.163, 4.462, 7.344], [10.093, 2.698, 9.732], [1.796, 5.539, 11.685], [7.771, 7.801, 12.12], [3.552, 1.296, 6.023], [1.809, 5.321, 7.041], [2.094, 10.199, 12.945], [9.44, 5.14, 6.591], [1.423, 5.681, 8.594], [2.34, 0.419, 6.657], [9.987, 6.295, 14.628], [8.935, 7.883, 5.922], [7.305, 10.165, 7.508], [1.589, 9.515, 10.341], [8.21, 0.891, 11.803], [4.047, 4.688, 8.736], [1.264, 8.144, 6.422], [5.156, 1.198, 8.041], [0.493, 4.634, 6.321], [6.173, 7.921, 9.919], [7.607, 2.384, 11.388], [10.328, 1.198, 10.291], [9.471, 5.82, 8.068], [0.996, 1.225, 6.251], [10.416, 8.448, 5.518], [0.206, 7.66, 14.906], [2.024, 6.709, 6.175], [6.22, 2.295, 5.913], [6.49, 9.203, 6.46], [7.465, 2.416, 8.229], [5.609, 8.139, 7.316], [10.356, 6.858, 10.355], [2.268, 9.375, 6.134], [0.704, 3.674, 10.285], [5.518, 10.246, 5.725], [4.262, 4.077, 23.382], [9.172, 3.994, 19.182], [6.746, 9.326, 21.614], [8.221, 2.326, 23.001], [9.197, 6.019, 19.206], [5.624, 8.031, 19.746], [8.196, 7.593, 19.888], [1.496, 2.323, 21.615], [4.264, 7.575, 23.378], [6.743, 2.327, 21.618], [9.469, 2.335, 21.414], [4.264, 0.576, 23.379], [0.385, 7.437, 19.786], [5.631, 4.077, 21.909], [4.222, 9.328, 21.422], [1.404, 4.064, 19.936], [6.662, 3.007, 19.106], [1.496, 5.823, 21.618], [1.822, 0.571, 23.429], [9.516, 0.578, 23.367], [2.52, 0.172, 19.142], [0.383, 4.074, 21.9], [6.155, 4.953, 14.321], [7.076, 7.577, 23.43], [1.821, 4.071, 23.43], [9.971, 9.538, 17.754], [2.352, 2.258, 14.814], [2.859, 7.794, 19.172], [0.965, 9.302, 18.889], [0.386, 7.572, 21.898], [4.218, 5.828, 21.423], [5.214, 6.567, 16.334], [3.462, 2.568, 18.366], [1.9, 8.884, 17.131], [6.337, 2.951, 14.74], [0.903, 2.928, 17.466], [8.48, 0.042, 17.011], [0.386, 0.572, 21.897], [7.077, 0.575, 23.428], [7.435, 8.642, 17.505], [8.038, 3.315, 15.678], [4.117, 9.458, 19.316], [5.379, 1.996, 18.116], [1.822, 7.574, 23.429], [2.94, 5.607, 17.63], [6.745, 5.826, 21.619], [1.499, 9.324, 21.612], [1.655, 2.194, 19.16], [6.416, 8.594, 14.982], [3.876, -0.3, 14.909], [9.515, 4.078, 23.374], [8.434, 2.112, 19.539], [9.516, 7.575, 23.37], [8.222, 5.824, 23.002], [4.216, 2.332, 21.424], [9.469, 5.827, 21.413], [7.074, 4.076, 23.432], [2.967, 2.322, 23.008], [8.223, 9.325, 22.999], [5.634, 0.576, 21.907], [9.472, 9.327, 21.413], [2.969, 9.322, 23.005], [0.272, 5.68, 18.041], [7.105, 7.036, 16.307], [7.923, 0.175, 19.306], [1.83, 5.914, 19.24], [2.968, 5.822, 23.008], [5.634, 7.577, 21.907], [3.48, 7.49, 17.007], [8.999, -0.216, 15.168], [5.343, 0.508, 19.673], [9.493, 3.899, 16.954], [8.345, 6.549, 14.737], [7.776, 9.678, 13.541], [3.034, 7.591, 15.097], [4.642, 9.181, 17.364], [5.448, -0.445, 15.659], [7.221, 8.92, 19.385], [7.547, 5.601, 12.837], [0.22, 0.806, 19.768], [4.282, 0.444, 12.735], [10.372, 4.947, 15.414], [5.714, 9.336, 12.212], [5.059, 2.979, 16.296], [4.584, 2.588, 13.372], [8.184, 5.742, 17.454], [2.805, 3.632, 16.455], [1.608, 9.267, 15.027], [8.997, 1.91, 17.634], [6.282, 0.738, 14.28], [3.159, 4.62, 14.325], [6.388, 0.678, 16.93], [4.443, 6.298, 14.085]]}, "run_times": ["melt and quench of 2 cells with the learned potential PET-MAD, 64 runs (165 atoms): 2,120 to 9,281 s each on 4 vCPUs (AMD EPYC, Intel Xeon).", "r²SCAN relaxation, 128 runs (165 atoms): 113 to 1,138 s each on 16 vCPUs (AMD EPYC, Intel Xeon).", "HSE06 single point, 4 runs (165 atoms): 720 to 931 s each on 16 vCPUs (Intel Xeon)."]}